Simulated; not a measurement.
{"step": "Cu(dmap)2* → Cu(CH3N(CH3)CH2C(CH3)O)(dmap)* + H*", "covered_by": "CH3*, 10 in the cell, or 5.5 a nm²", "abbreviations": {"dmap": "1-dimethylamino-2-propoxide, C5H12NO"}, "face": "θ-CuAl₂(001)", "about": "Part of a network of reactions for the thermal atomic layer deposition of CuAl2 on itself. The slab was cut from the crystal at rev-vdW-DF2's lattice (a = 6.044, c = 4.870 Å), and is 7.1 Å thick, with its lowest 55% of atoms held and Al outermost. In rev-vdW-DF2 it had the lowest surface energy of 29 endings of 9 low-index faces that aren't polar, each in its smallest cell, at chemical potentials midway between those of the film's equilibria with its two neighbouring solids. In rev-vdW-DF2's tests of this slab with Cl, CO and an adatom, a finer k-mesh than the energies' moved an energy of adsorption by up to 0.07 eV (5.8%), a wider cell (where the site was the same) by 0.02 eV (1.8%), and more held layers by 0.10 eV (8.0%), where the percentages are of those energies' mean size. The film is taken to be this form of the crystal, though it may grow in another, or be amorphous.", "method": "Plane-wave PAW DFT in our DFT code. rev-vdW-DF2 made the structures and vibrations, from starts that learned potentials proposed, and r²SCAN+rVV10, optB88-vdW and RPBE are single points on those structures. optB88-vdW is close kin to rev-vdW-DF2, so their agreement shows little. RPBE has no dispersion, so it binds large fragments too weakly, to the slab and to each other. A star marks what is adsorbed. Energies are electronic, with no zero-point energy unless they say so. PET-MAD ran with D3 dispersion. The slab is Al80Cu30, with its lowest 60 atoms held, in a cell of 1.83 nm² by 27.5 Å, with a dipole correction. Its k-mesh is 2×2 shifted for structures and 3×3 for energies, which are extrapolated from a Gaussian smearing of 0.2 eV. Each energy had a search for lower electronic states. rev-vdW-DF2's also tested for a magnet, and the other methods have spin only where it found one. In a bond or a structure the slab's atoms are marked (s) and the layer's (l), and z is from the slab's highest atom under the layer alone. Atoms count as bonded within 1.22 times the sum of their covalent radii plus 0.1 Å, and hollows of different stacking aren't told apart. Wavenumbers are with the slab held still, so by the reduced mass the stretch of a bond to one of its atoms is too low, by up to about half where that atom is much the lighter. The layer is held still too, so the stretch of a heavy atom's bond to one of its light atoms can be several times too low. The layer's copies are spectators, and whatever the equation names is added to them. Every structure has that same count, which stay whole on the slab but are arranged anew, and its energy is taken against the layer alone, as its own search arranged it, which needn't be the lowest way. What is added can squeeze the spectators into the rest of a small cell, which can cost more than on a wide face at this coverage. Only a metal atom that is added, bare or in a complex, may bond to spectators, and not if one of its ligands is their like. Any other bond to one counts as another species, and so as another step. Whether such a layer would form, or last at a process's temperature, isn't tested here. Each reactant and product is at its lowest found, in a cell of its own with the whole layer. But Cu(dmap)2* was sought by landing the free molecule, so a lower form may lie behind a barrier. A path may pass through such a form, and the values still count from the given one.", "the_layer_alone_in_rev-vdW-DF2": {"copies_by_their_bonds": {"C to 1 Al": 10}, "it_rebuilds_the_face": "It moves atoms of the slab by up to about 0.9 Å."}, "search": "The learned potential PET-MAD began 18 scans and 40 guesses with the bonds half made, tried tops in 80 further arrangements of the spectators, and refined the lowest. A further search put DFT's top on the clean face among the spectators. DFT tried only the lowest few paths, and a lower one may exist. Moves between sites, of the spectators too, are taken to be faster than the step.", "known_errors": ["Against 15 barriers of small molecules on Ru, Rh, Ir and NiAl, derived from measurements (three are those of functionals that match molecular beams, one of them RPBE), the mean absolute error was 0.41 eV (46% of the mean size) in rev-vdW-DF2, 0.50 (55%) in r²SCAN+rVV10, 0.35 (39%) in optB88-vdW and 0.16 (18%) in RPBE. On average rev-vdW-DF2 put the 7 from the gas 0.56 eV (77%) too low, the 5 splittings on the surface 0.29 eV (31%) too low and the 3 recombinations 0.28 eV (22%) too high. In rev-vdW-DF2, 29 differences between them of over 0.2 eV (0.87 on average) were 58% off, and 86% had the right sign. So rev-vdW-DF2 missed our pass mark (0.2 eV and 25%, with differences under 50% off and 85% right in sign). RPBE met it. Trends between faces are barely tested. No measured case had a halogen, a precursor or a large ligand, or was on Mo or a silicide.", "In all 26 whole reactions that were checked against tabulated enthalpies (of metal halides, carbonyls and RuO₄), all four methods put the way from the gaseous precursor to the film too far uphill, by a mean 1.6 to 1.9 eV a molecule (47% to 57% of the mean size). Their spread doesn't show this error, and how it's shared among the steps is unknown.", "That check is of clean faces. Among spectators only two values were checked, water's binding among O on Ru and CO's barrier to burning among O on Rh (with 0.44 of a layer, against the measured 0.5), and the mean absolute error was 0.18 eV (20% of the mean size) in rev-vdW-DF2, 0.33 (37%) in r²SCAN+rVV10, 0.18 (21%) in optB88-vdW and 0.27 (30%) in RPBE. These are too few for a pass.", "A lower arrangement may exist. A fragment that is no step's reactant has seldom had such a start.", "Of 161 random states and tops on covered faces, a search twice as long from another seed found one lower by over 0.1 eV for 29 (18%), by 1.12 eV at most, and only a higher one for 25. It found one for 1 of the 2 that had none.", "In 14 random cases with no spin in the narrower cells, VASP's r²SCAN+rVV10 gave the saddles' heights over their two ends within 0.008 eV of this program's on average (1.0% of their mean size), and 0.04 eV at worst."], "outcome": "The top is a saddle that was converged on DFT's forces, with a negative curvature along its mode. DFT relaxations from its two sides gave the structures before and after it. Those could stop at 0.05 eV/Å, so either may be a shelf and no true minimum.", "top_above_the_reactants_eV": {"covered": {"rev-vdW-DF2": 1.92, "r²SCAN+rVV10": 1.87, "optB88-vdW": 1.92, "RPBE": 2.02, "range": "0.15 eV, 8% of their mean size (0.05 eV without RPBE)"}, "clean": {"rev-vdW-DF2": 1.51, "r²SCAN+rVV10": 1.81, "optB88-vdW": 1.43, "RPBE": 1.34}}, "top_above_the_free_molecule_eV": {"covered": {"rev-vdW-DF2": -1.71, "r²SCAN+rVV10": -1.93, "optB88-vdW": -2.04, "RPBE": 1.49, "range": "3.53 eV, 197% of their mean size (0.33 eV without RPBE)", "signs": "differ, but only by RPBE's"}, "clean": {"rev-vdW-DF2": -3.34, "r²SCAN+rVV10": -3.24, "optB88-vdW": -3.59, "RPBE": -1.3}}, "rise_of_the_top_from_the_clean_face_eV": {"rev-vdW-DF2": 1.63, "r²SCAN+rVV10": 1.32, "optB88-vdW": 1.54, "RPBE": 2.8, "range": "1.48 eV, 81% of their mean size (0.31 eV without RPBE)", "signs": "agree"}, "entrance": "PET-MAD pressed the molecule through the layer onto the slab and lifted it off in several ways, and DFT relaxed only the highest point of the lowest one or two, with the height of its centre held and springs that keep its bonds from stretching far, which can raise it. A point whose layer then moved by over 0.8 Å is passed over, so the easiest way in may be lower. It lay 4.8 Å from the slab, and at -0.22 eV against the free molecule in rev-vdW-DF2. So no clear barrier over the gas was seen, but the potential may hide one further in. The layer moved by up to 0.3 Å in that relaxation, so a point further in may lie higher.", "rates": {"about": "By transition-state theory, at kT/h over the highest in free energy of the top and the two sides, with no tunnelling, diffusion or count of equivalent paths. Where two fragments meet, a constant is per site, and is to be multiplied by both coverages. The adsorbate's atoms vibrate harmonically on a rigid slab, with imaginary modes and those under 50 cm⁻¹ raised to that, which understates the entropy of what is loosely bound. They leave out the layer's own vibrations and the entropy of its arrangements. The products apart have no energy here, so no rise to them is counted.", "°C": [200, 300, 400], "forward": {"rev-vdW-DF2_zero_point_change_to_the_top_eV": -0.23, "rev-vdW-DF2_prefactor_over_the_top_at_300_°C_per_s": "7.5e+12", "log10_rate_constant_per_s": {"rev-vdW-DF2": [-5.3, -2.0, 0.3], "r²SCAN+rVV10": [-4.7, -1.6, 0.7], "optB88-vdW": [-5.2, -2.0, 0.3], "RPBE": [-6.3, -2.9, -0.5], "range": [1.6, 1.3, 1.2], "range_without_RPBE": [0.6, 0.4, 0.4]}}, "from_the_gas": {"about": "Of an ideal gas that is trapped at every collision, and then either leaves or takes this step, on 15 sites a nm². It assumes a free way to where the path begins, which may be a ready hole in the layer, so the real chance may be orders of magnitude lower.", "collisions_per_site_and_s_at_10_Pa": [4900.0, 4500.0, 4100.0], "log10_chance_per_collision_if_the_way_in_is_free": {"rev-vdW-DF2": [0.0, 0.0, 0.0], "r²SCAN+rVV10": [0.0, 0.0, 0.0], "optB88-vdW": [0.0, 0.0, 0.0], "RPBE": [-21.0, -18.3, -16.4], "range": [21.0, 18.3, 16.4], "range_without_RPBE": [0.0, 0.0, 0.0]}}}, "in_rev-vdW-DF2": {"apart": {"Cu(dmap)2*": "Cu to 3 Al; O to 1 Al; O to 2 Al"}, "along_the_path": {"before": {"eV_against_the_top_on_the_structures_mesh": -1.93, "parting_C25–H26_Å": 1.11, "bonded": "Cu to 3 Al; O to 1 Al; O to 2 Al"}, "top": {"eV_against_the_top_on_the_structures_mesh": 0.0, "parting_C25–H26_Å": 2.2, "bonded": "Cu to 3 Al; O to 1 Al; H to 1 Al; O to 2 Al"}, "after": {"eV_against_the_top_on_the_structures_mesh": -0.31, "parting_C25–H26_Å": 4.3, "bonded": "Cu to 3 Al; O to 1 Al; H to 2 Al; O to 2 Al"}}, "at_the_top": {"bonds_to_the_slab_Å": {"Cu1–Al(s)": [2.39, 2.46, 2.57], "O8–Al(s)": [1.81], "H26–Al(s)": [1.65], "O27–Al(s)": [1.91, 1.92]}, "own_bonds_Å": {"C2–C6": 1.52, "Cu1–O8": 2.15, "C6–O8": 1.44, "C6–C9": 1.54, "C9–N12": 1.46, "N12–C13": 1.46, "N12–C17": 1.46, "C21–C25": 1.49, "C25–O27": 1.4, "C25–C28": 1.5, "Cu1–N31": 2.05, "C28–N31": 1.5, "N31–C32": 1.48, "N31–C36": 1.48}, "bader_charge_e": -2.8, "bader_charges_e": {"Cu1": -0.51, "C2": 0.01, "C6": 0.48, "O8": -1.31, "C9": 0.33, "N12": -0.95, "C13": 0.34, "C17": 0.33, "C21": 0.01, "C25": 0.44, "O27": -1.47, "C28": 0.28, "N31": -0.93, "C32": 0.28, "C36": 0.3}, "work_function_eV": {"the_layer_alone": 4.52, "with_it": 3.67}, "moment_of_the_cell_μB": 0.75, "wavenumbers_cm-1": "300i 50 63 67 82 94 102 115 123 128 129 143 153 160 164 184 193 205 211 221 243 263 267 278 280 296 300 315 338 370 382 418 440 451 456 467 480 488 574 581 642 783 829 834 857 881 912 917 935 967 986 1004 1019 1021 1036 1080 1083 1084 1099 1122 1135 1146 1176 1178 1210 1214 1244 1258 1281 1305 1319 1338 1351 1354 1359 1385 1390 1405 1407 1409 1414 1415 1416 1423 1430 1431 1435 1436 1443 1451 1452 1453 1455 1458 2773 2806 2818 2863 2866 2892 2903 2905 2909 2931 2954 2973 2985 2990 3003 3005 3011 3015 3026 3027 3043 3048 3058", "to_the_nearest_spectators_Å": ["H7–H(l) 2.04", "H23–H(l) 2.05", "H11–H(l) 2.07"], "structure_Å": "Cu1 0.00 0.00 1.40; C2 -1.74 -2.59 2.83; H3 -0.96 -2.17 3.48; H4 -2.20 -3.43 3.36; H5 -1.24 -2.99 1.93; C6 -2.75 -1.52 2.44; H7 -3.51 -1.97 1.77; O8 -2.08 -0.48 1.69; C9 -3.50 -0.88 3.63; H10 -2.83 -0.82 4.52; H11 -3.73 0.15 3.33; N12 -4.77 -1.52 3.97; C13 -5.59 -0.61 4.77; H14 -5.14 -0.38 5.75; H15 -6.57 -1.08 4.95; H16 -5.75 0.33 4.22; C17 -4.61 -2.78 4.68; H18 -4.11 -3.53 4.05; H19 -5.60 -3.18 4.93; H20 -4.03 -2.67 5.63; C21 1.96 4.40 2.48; H22 2.63 4.18 3.32; H23 1.20 5.12 2.84; H24 2.55 4.90 1.69; C25 1.32 3.15 1.98; H26 3.18 2.36 1.11; O27 0.76 3.25 0.70; C28 0.53 2.38 2.98; H29 -0.55 2.54 2.81; H30 0.77 2.80 3.98; N31 0.74 0.90 3.08; C32 2.17 0.60 3.30; H33 2.29 -0.48 3.46; H34 2.54 1.13 4.20; H35 2.76 0.91 2.43; C36 -0.03 0.43 4.26; H37 0.31 0.96 5.17; H38 -1.10 0.64 4.10; H39 0.12 -0.64 4.39; Al(s) 0.29 1.72 -0.34; Al(s) -2.07 -0.24 -0.11; Al(s) 0.74 -1.08 -0.60; Al(s) 3.65 2.41 -0.48; Al(s) 1.23 4.55 -0.63; H(l) -5.22 -3.07 1.93; H(l) 0.28 6.75 1.98; H(l) -2.90 1.69 2.23"}}, "doubts": ["Some of these results are doubtful; see the notes after them."], "notes_on_the_results": {"doubts": ["Cu(dmap)2*, with the layer, moves an atom of the slab by about 1.04 Å, so it doesn't simply lie on the face as that was cut.", "Cu(dmap)2* on the clean face is 0.27 eV higher in rev-vdW-DF2 in the lowest pose found with no bond past the usual limit.", "The top, with the layer, moves an atom of the slab by about 1.05 Å, so it doesn't simply lie on the face as that was cut."]}, "run_times": ["a search for a fragment's layers with the learned potential PET-MAD (210 atoms): 7,570 s on 16 vCPUs (AMD EPYC).", "anneals by molecular dynamics, and relaxations with a learned potential, and not DFT (150 atoms): 163 s on one shared H100.", "relaxations with a learned potential, and not DFT (150 atoms): 1 s on one shared H100.", "rev-vdW-DF2 relaxation of a slab in our DFT code, 5 runs (150 atoms): 147 to 488 s each on 16 vCPUs (AMD EPYC, Intel Xeon).", "rev-vdW-DF2 single point on a slab in our DFT code, with a search for lower electronic states, 3 runs (150 atoms): 48 to 381 s each on 16 vCPUs (AMD EPYC, Intel Xeon).", "a search for a fragment's poses with the learned potential PET-MAD (149 atoms): 1,717 s on 16 vCPUs (AMD EPYC).", "a search for a step's saddles with the learned potential PET-MAD, 3 runs (149 to 189 atoms): 2,544 to 4,318 s each on 16 vCPUs (AMD EPYC, Intel Xeon).", "a search for a fragment's poses among spectators with the learned potential PET-MAD (189 atoms): 2,027 s on 16 vCPUs (AMD EPYC).", "rev-vdW-DF2 search for a saddle and its ends in our DFT code, with the learned potential PET-MAD choosing the steps, 2 runs (189 atoms): 3,362 to 4,014 s each on 16 vCPUs (AMD EPYC, Intel Xeon).", "r²SCAN+rVV10 single point on a slab in our DFT code, with a search for lower electronic states (150 atoms): 453 s on 16 vCPUs (Intel Xeon).", "optB88-vdW single point on a slab in our DFT code, with a search for lower electronic states (150 atoms): 81 s on 16 vCPUs (AMD EPYC).", "RPBE single point on a slab in our DFT code, with a search for lower electronic states (150 atoms): 63 s on 16 vCPUs (AMD EPYC).", "rev-vdW-DF2 single point on a slab in our DFT code, with a search for lower electronic states (189 atoms): 1,539 s on 32 vCPUs (Intel Xeon).", "r²SCAN+rVV10 single point on a slab in our DFT code, with a search for lower electronic states (189 atoms): 202 s on 32 vCPUs (AMD EPYC).", "optB88-vdW single point on a slab in our DFT code, with a search for lower electronic states (189 atoms): 216 s on 32 vCPUs (AMD EPYC).", "RPBE single point on a slab in our DFT code, with a search for lower electronic states (189 atoms): 137 s on 32 vCPUs (AMD EPYC).", "rev-vdW-DF2 force constants of an adsorbate by finite differences in our DFT code, 7 runs (189 atoms): 1,446 to 3,510 s each on 16 vCPUs (AMD EPYC, Intel Xeon)."]}